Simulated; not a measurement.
{"formula": "DyNiSb2", "space_group": "P4/nmm", "property": "surface energy and work function", "of": {"face": "(1 0 1)", "termination": "Sb, with NiSb at 0.54 Å beneath it as cut"}, "method": {"name": "r²SCAN on a slab", "program": "our DFT code", "known_error": "In our r²SCAN tests, work functions were 0.2 eV too low on average and up to 0.7 (37 faces of 16 crystals), and five elements' mean surface energies within 21% of measurement; compounds' are untested."}, "notes": ["The slab has no spin, so any moment that Ni would take up at the face is left out.", "The surface stress is rough: in our test on one face of a metal, it went from 0.8 to 1.9 N/m with the mesh and the thickness.", "The cut breaks 13.4 Dy–Sb (3.20 to 3.28 Å), 4.5 Dy–Ni (3.12 Å), 4.5 Ni–Sb (2.53 Å) and 4.5 Sb–Sb (3.06 Å) bonds per nm², besides 4.5 Ni–Ni (3.06 Å) contacts, for the two new faces together.", "The slab is bare and stoichiometric. A learned potential (PET-OMat) chose its cut and starting positions, from which r²SCAN relaxed it. A reconstruction may have been missed, and no other thickness was tried.", "The values leave out spin–orbit coupling.", "The remaining notes are on the crystal's structure and ground state.", "Dy is calculated as trivalent, with its 4f electrons held in the core, so their moment and levels are left out. Its PAW file is pslibrary's, regenerated with an added f projector that was set by agreement with VASP.", "The ground state's values with spin–orbit coupling are our DFT code's without it, plus the changes that VASP finds in r²SCAN, since our DFT code can't add it with our PAW files that hold 4f electrons in the core."], "values": {"surface_energy_J_per_m2": 0.81, "work_function_eV": 4.55, "tensile_surface_stress_averaged_over_directions_N_per_m": 1.8, "outer_atoms_move_out_from_slab_middle_A": {"Sb": 0.17}}, "structure": {"origin_choice": 2, "cell": {"a": 4.331, "c": 9.403}, "sites": [["Dy", "2c", 0.25, 0.25, 0.2384], ["Ni", "2a", 0.75, 0.25, 0], ["Sb", "2b", 0.75, 0.25, 0.5], ["Sb", "2c", 0.25, 0.25, 0.8616]], "relaxed_in": "r²SCAN", "starting_structure": "a calculated one from the Materials Project", "slab": {"atoms": 24, "thickness_A": 11.8, "surface_cell": {"a": 4.33, "b": 10.35, "gamma": 90.0}}}, "ground_state": {"method": "r²SCAN", "program": "our DFT code", "energy_above_hull_meV_per_atom": 62, "magnetic_order_without_4f_moments": "none"}, "run_times": {"this_property": ["The learned potential PET-OMat, first guess at the structure, which DFT may not use (8 atoms): 6 s on 4 vCPUs (Intel Xeon).", "The learned potential PET-OMat, screening and relaxations of candidate slabs, 3 runs (at most 112 atoms): from 34 s (1 face) to 2.9 min (12 faces) on 16 vCPUs (Intel Xeon), summing to 4.1 min.", "Our DFT code, r²SCAN relaxation in a fixed cell, 4 runs (cell with vacuum): from 39 s (16 atoms, 81 k-points, 4 steps) to 1.7 min (32 atoms, 45 k-points, 5 steps) on 16 vCPUs (Intel Xeon), summing to 5.0 min.", "Our DFT code, r²SCAN single point, 5 runs: from 29 s (16 atoms, 169 k-points, cell with vacuum) to 81 s (32 atoms, 91 k-points, cell with vacuum) on 16 vCPUs (Intel Xeon), summing to 4.0 min.", "Our DFT code, r²SCAN single point, 3 runs (8 atoms): from 55 s (1,183 k-points) to 3.2 min (1,326 k-points) on 4 vCPUs (Intel Xeon), summing to 5.5 min.", "Together these used 3.9 vCPU-hours.", "These runs were for 4 cuts of its faces together."]}}